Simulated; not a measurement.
{"formula": "CaAgScS3", "space_group": "P2_1/m", "property": "point defect", "of": {"defect": "Ca vacancy"}, "method": {"name": "r²SCAN supercell at one k-point, searched from several starting structures in PBEsol, corrected for its size, and set against HSE06's band edges", "program": "VASP 6.6.1, with our DFT code for the band edges and the permittivity, and pydefect 0.10.1 for the correction"}, "notes": ["Charges from +2 to −2 were calculated, in a supercell of 48 atoms whose images lie 10.0 Å apart. There, at one mean-value k-point, away from Γ, VASP relaxed 32 defect structures with PBEsol, and then, with r²SCAN, the best at each charge that the defect held. A relaxation stops, often at its first step in the second functional, once it is predicted to gain under 4 meV more in the first or 8 meV in the second, and that gain is counted. One that runs out of steps may have up to 50 meV left. The size correction (after Kumagai and Oba) uses a static permittivity of 16 to 30 by axis.", "The remaining notes are on the crystal's structure and ground state.", "r²SCAN puts Cu's and Ag's filled d levels too high, so such a compound's gap is typically 0.6 to 1.1 eV too narrow, and can close."], "caution": "Some of these results are doubtful; see the notes after them.", "structure": {"cell": {"a": 7.275, "b": 3.821, "c": 9.247, "beta": 106.5}, "sites": [["Ag", "2e", 0.112, 0.25, 0.0909], ["Ca", "2e", 0.26, 0.25, 0.7899], ["Sc", "2e", 0.6886, 0.25, 0.6536], ["S", "2e", 0.0659, 0.25, 0.3445], ["S", "2e", 0.567, 0.25, 0.3654], ["S", "2e", 0.6905, 0.25, 0.9583]], "relaxed_in": "r²SCAN", "starting_structure": "a calculated one from the Open Quantum Materials Database"}, "values": {"host_band_gap_eV": 1.56, "stable_charges": [2, 0, -2], "further_charges_may_be_stable": true, "transition_levels": [{"charges": "+2/0", "above_valence_band_eV": 0.08, "below_conduction_band_eV": 1.48}, {"charges": "0/-2", "above_valence_band_eV": 0.16, "below_conduction_band_eV": 1.4}], "formation_energy_with_fermi_level_at_valence_band_top_eV": {"+2": 0.95, "+1": 1.5, "0": 1.11, "-2": 1.44}, "formation_energy_with_fermi_level_in_mid_gap_eV": -0.12, "growth_for_these_energies": {"favours_the_defect": "most", "chemical_potentials_from_elements_at_0_K_eV": {"Ca": -4.89}, "in_equilibrium_with": ["the phases into which the crystal would decompose, in its place", "solid CaS from the Materials Project", "solid AgScS₂ from the Materials Project", "solid AgS₂ (structure by analogy)", "solid CaSc₂S₄ from the Materials Project"]}, "opposite_growth": {"chemical_potentials_from_elements_at_0_K_eV": {"Ca": -4.52}, "in_equilibrium_with": ["the phases into which the crystal would decompose, in its place", "elemental Ag", "solid AgScS₂ from the Materials Project", "solid CaSc₂S₄ from the Materials Project"], "adds_to_formation_energy_eV": 0.38}, "capture_of_a_carrier": {"charge_before": 2, "captures": "electron", "zero_phonon_line_eV": 1.0, "relaxation_energy_eV": 1.15, "mean_phonon_energy_meV": null, "huang_rhys_factor": null, "classical_barrier_to_nonradiative_capture_eV": null, "emission_peak_if_radiative_eV": null, "emission_width_at_300_K_eV": null}}, "ground_state": {"method": "r²SCAN", "program": "our DFT code", "energy_above_hull_meV_per_atom": 80, "magnetic_order": "none"}, "notes_on_the_results": {"notes": ["Aligned by the mean electrostatic potential, HSE06's valence-band top lies 0.38 eV below r²SCAN's, and its conduction-band bottom 0.25 eV above r²SCAN's, whose gap is 0.93 eV with the supercell's settings. Unless it is said below, a deep level stays put while those edges move, so its depth changes by that edge's shift.", "The level (+2/0) takes more than one electron at once (negative U), and there the charge +1 lies 0.47 eV higher. The level (0/−2) takes more than one electron at once, but there the charge −1 lies 0.09 eV higher by a hydrogen-like estimate, so near that a negative U isn't shown.", "At a charge of −2, its 7 nearest S (at first 2.89 to 3.08 Å away) move about 0.1 Å outwards, and its nearest Ag (at first 3.26 Å away) moves about 0.15 Å inwards. At a charge of 0, its 7 nearest S (at first 2.89 to 3.08 Å away) move by up to 0.3 Å outwards and 0.4 Å inwards, and its nearest Ag (at first 3.26 Å away) moves about 0.25 Å inwards, and two S have formed a bond of 2.12 Å. At a charge of +2, one S atom nearby moves 2.3 Å towards the site, and then has 2 S at 2.08 to 2.13 Å and 1 Ag at 2.48 Å.", "These energies put the crystal 80 meV per atom above its competing phases of other formulas, so it is taken as level with them, which narrows the chemical potentials' range or fixes them.", "At a charge of +2 the defect can capture an electron from the conduction-band bottom, which frees 1.00 eV. The atoms then rearrange, by 18.9 amu^½ Å in mass-weighted distance, and give 1.15 eV to phonons, which is more than that, so it gives off no light. Of that relaxation, 0.24 eV is the correction for the cell's size, mostly for the ions' polarisation beyond it. The motion and its forces are only those within the cell. An atom moves by 1.5 Å or more, so that distance is too long if a like site lies nearer. By the forces that set off that motion, the phonons' mean energy is 11 meV, and so the Huang–Rhys factor is 109. The two states' parabolas cross 0.00 eV up, which is the classical barrier to capture without light. Any error in HSE06's gap passes into these energies. This capture is at the level (+2/+1), 0.55 eV above the valence-band top and 1.00 eV below the conduction-band bottom. That isn't among the levels above, since the state at a charge of +1 misses being stable by 0.47 eV where it comes nearest. In that state, with one unpaired electron and 68% of the atoms' spin on three S and two Ag, its 7 nearest S (at first 2.89 to 3.08 Å away) move by up to 0.2 Å outwards and 0.4 Å inwards, and its nearest Ag (at first 3.26 Å away) moves about 0.3 Å inwards, and two S have formed a bond of 2.12 Å. One pair of parabolas doesn't describe so long a move, so the phonons' energy, the Huang–Rhys factor and the barrier can't be trusted. In our tests in GaN, this method's emission peaks were 0.15 to 0.9 eV too low.", "At a charge of +2 and 0 at least one starting structure didn't settle, or rearranged the whole cell, and is left out. At a charge of 0 or above, the vacancy's holes can bond the anions around it in many ways. So further starting structures brought those anions together, or moved one towards the empty site. The most promising new structures, if any, were also relaxed in r²SCAN, and count where it finds them clearly lower. A still lower one isn't ruled out. That near the valence-band top, and at so high a charge, (+2/0) may not lie in the gap at all, given the error of the correction for the cell's size.", "With the Fermi level at the conduction-band bottom, Ag on Ca's site and a distant vacancy of Ag together cost 0.5 eV less, so there this vacancy may turn into such a pair.", "With the Fermi level less than 0.84 eV below the conduction-band bottom its energy is below zero, so it would form until it had pushed the Fermi level back. No growth is in equilibrium with so unstable a crystal. Its own atoms' chemical potentials are on average 0.08 eV higher than those that are used, and one element's may be many times that, which would shift the formation energies, but not the levels.", "The level (+2/0) lies inside r²SCAN's own valence band, and would leave the gap if it moved with that edge to HSE06's. The level (0/−2) lies inside r²SCAN's own valence band, and would leave the gap if it moved with that edge to HSE06's. Only the nearest neighbours are listed, so longer bonds may be left out."], "on_the_method": {"known_error": "This sort of defect wasn't checked systematically, but donors' levels deeper than 0.1 eV were 0.4 eV from measured ones on average, and anion vacancies' 0.6 eV; formation energies were 0.5 eV off for Schottky and Frenkel pairs, nearly all in halides, and a like calculation of neutral oxygen vacancies was 0.8 eV off."}}, "run_times": {"this_property": ["Our DFT code, r²SCAN single point (12 atoms, 36 k-points): 8 s on 4 vCPUs (AMD EPYC).", "Our DFT code, HSE06 single point with band energies (12 atoms, 70 k-points, bands at 2 k-points): 2.1 min on 16 vCPUs (AMD EPYC).", "Our DFT code, r²SCAN single point with band energies (12 atoms, 80 k-points, bands at 4 k-points): 8 s on 4 vCPUs (AMD EPYC).", "Our DFT code, r²SCAN DFPT Γ-point phonons, permittivity and Born charges with their ground state (12 atoms, 96 k-points, further k-points of its own for the field's response): 1.7 min on 16 vCPUs (AMD EPYC).", "pydefect, finite-size charge corrections, 25 runs: 2 to 3 s each on 4 vCPUs (AMD EPYC), summing to 63 s.", "Its runs, timed or not, include those on the perfect crystal, and any on an element, but not those behind its hull of competing phases."]}}